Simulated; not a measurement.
{"formula": "Na7Al2Sb5", "space_group": "P2_1/m", "property": "band gap", "method": {"name": "HSE06, without phonons or spin–orbit coupling, but for the values that name the coupling", "program": "dft", "known_error": "In our tests on 27 semiconductors to which it gave under 1 eV, HSE06 missed the measured gap by 0.2 eV on average."}, "notes": ["HSE06's band edges were sought on its k-mesh, at points where the ground state's bands lie at or near their edges, and where its own levels pointed to a narrower gap. So a place that symmetry doesn't fix is usually taken from those bands, and is only rough.", "The change that spin–orbit coupling makes to the gap is from HSE06 made self-consistent with it.", "Coordinates of k are in the reciprocal axes of the conventional cell."], "values": {"band_gap_eV": 0.76, "gap_type": "indirect", "valence_top_at": "near k = (0.42, 0, −0.35)", "conduction_bottom_at": "Γ", "least_direct_gap_eV": 0.92, "least_direct_gap_at": "near k = (0.14, 0, 0.11)", "band_gap_with_spin_orbit_eV": 0.73, "least_direct_gap_with_spin_orbit_eV": 0.92}, "structure": {"cell": {"a": 7.67, "b": 13.512, "c": 8.141, "beta": 118.08}, "sites": [["Na", "2e", 0.0609, 0.25, 0.2617], ["Na", "2e", 0.2702, 0.25, 0.8582], ["Na", "2e", 0.5995, 0.25, 0.4061], ["Na", "4f", 0.3081, 0.5763, 0.8826], ["Na", "4f", 0.3906, 0.0747, 0.5842], ["Al", "4f", 0.0877, 0.589, 0.1603], ["Sb", "2e", 0.6952, 0.25, 0.8396], ["Sb", "4f", 0.0294, 0.6023, 0.4634], ["Sb", "4f", 0.2776, 0.0796, 0.1517]], "relaxed_in": "r²SCAN+rVV10", "starting_structure": "a calculated one from the Materials Project"}, "ground_state": {"method": "r²SCAN+rVV10", "program": "dft", "energy_above_hull_meV_per_atom": 0, "band_gap_eV": 0.52, "band_gap_with_spin_orbit_eV": 0.51, "magnetic_order": "none"}, "run_times": {"this_property": ["HSE06 single point with band energies (28 atoms, 12 k-points, bands at 7 k-points): 40 s on 32 vCPUs (AMD EPYC).", "HSE06 single point with band energies (28 atoms, 8 k-points, bands at 3 k-points): 20 s on 32 vCPUs (AMD EPYC).", "HSE06+SOC single point with band energies (28 atoms, 8 k-points, bands at 3 k-points): 2.7 min on 32 vCPUs (Intel Xeon).", "Together these used 2.0 vCPU-hours."]}}